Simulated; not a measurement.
{"formula": "InP", "crystal": "InP", "space_group": "F-43m", "property": "how much a point defect lowers the lattice thermal conductivity", "of": {"defect": "C on P's site", "site": "4c (0.25, 0.25, 0.25)", "charge": -1, "unpaired_electrons": 0, "guest's_distance_from_that_site_in_r²SCAN_Å": 0.0, "masses_amu": {"C": 12.0, "P": 31.0}, "1e20_per_cm3_as_percent_of_the_atoms": 0.26}, "series": ["Defects on P's site in InP, at a charge of −1, as scatterers of heat", "C on P's site in InP, at each charge, as a scatterer of heat", "C on P's site in different crystals, at a charge of −1, as a scatterer of heat"], "method": {"programs": "VASP 6.6.1 for the forces, phono3py 4.13 for three-phonon scattering and the Boltzmann equation, FourPhonon 1.3 for four-phonon scattering, and our own scripts for the sum over the three lowest branches, isotope scattering (by Tamura's formula), relaxations, force constants and T-matrix", "steps": ["The defect's spin and starting structure were taken from a separate search of ours in VASP, among several structures. By that search's energies in r²SCAN+rVV10, set against HSE06's band edges, this is its stable charge for Fermi levels from 0.04 to 1.42 eV above the valence-band top, in a gap of 1.42 eV.", "It was relaxed in r²SCAN in supercells of 64 and 216 sites, and from r²SCAN's structure in HSE06 and in PBEsol in 64, each at that method's own lattice constants, in a uniform background charge. Since one k-point can distort a defect in the small supercell, r²SCAN relaxed it there with 4 symmetric ones, and the force that one alone then leaves was taken out of the other two methods' relaxations. Its distances and stretching constants are given for the large supercell in r²SCAN, and for the small one in the other two.", "In each of those, force constants were calculated for the guest and its first neighbours, and for any far-moved or spin-bearing atoms and their neighbours, by moves of ±0.02 Å, with symmetry used for equivalent atoms. In r²SCAN's small supercell that was done for the nearest 17 atoms, out to about the second neighbours, and every method takes the outer ones' part from there. HSE06 and PBEsol take the change from the small supercell to the large one from r²SCAN. Further out, to about 12 Å, the change in the force constants comes from the defect's strain and the pure crystal's third-order constants.", "Each phonon's rate of scattering is the T-matrix's, which holds to all orders for one defect in an endless crystal (after Mingo and others, 2010). It's averaged over the defect's orientations, multiplied by the concentration, and added to the phonon's other rates. A rate that is given for a frequency is a weighted mean over the phonons within about 12% of it, each scaled to it as the fourth power (or within about 20% and as the square, for the pure crystal's). So near a sharp resonance it can be far from the rate at that very frequency. Mass and bonds interfere, so their separate parts don't add up to the whole. A resonance here is a frequency at which one scattering channel's phase shift rises through an odd multiple of π/2, where that channel scatters as strongly as it can. It may be sharp or very broad, and is counted only if the shift goes on by at least 0.1π before it falls back. The shifts are found with the crystal's spectrum smoothed over about 0.2% of its highest frequency, so a resonance that needs a sharper feature of that spectrum, such as a flat band's edge, isn't counted. In 200 tests on coarser grids of frequencies and wavevectors, 96% gave the same result within 3%. In the others the lowest resonance moved by up to 60%, or was found on only one grid.", "The pure crystal was relaxed in each method, at 0 K and with no thermal expansion. HSE06's was relaxed in r²SCAN with the hybrid's change in the forces and stress added, as found in a supercell of 64 atoms.", "Its harmonic force constants come from moving each atom by ±0.02 Å, in r²SCAN in a supercell of 216 atoms. HSE06's and PBEsol's are those, plus the method's own difference from r²SCAN in 64 atoms. Each supercell has one k-point, away from Γ, and a cutoff of 420 eV. The host's In has its d shell in the PAW core. The dipoles' long-range part has VASP's Born charges in PBEsol, and the electronic permittivity in r²SCAN from our DFT code. It's multiplied by 1.01 in HSE06 and 0.87 in PBEsol, as fitted to their distant force constants.", "Its third- and fourth-order constants were fitted to the forces in small, randomly shaken supercells, in r²SCAN and in PBEsol. HSE06 has no fit of its own. It takes r²SCAN's, with the third order multiplied by 1.04, the ratio of the two methods' cubic forces in one shaken supercell.", "The conductivity is the lattice's alone, with three-phonon, four-phonon and natural isotope scattering, and is a mean over directions unless one is named. Relaxation times were summed over a mesh of 29,791 wavevectors, except in the three lowest branches, which our own script summed over 6,000 distinct ones that crowd towards Γ. There the three- and four-phonon rates are interpolated, with the three-phonon ones near Γ calculated on meshes two and four times as fine. For longer waves than were calculated, both are taken to fall as the square of the frequency. What the full solution of the Boltzmann equation adds to the relaxation times' result was taken from a mesh of 9,261 wavevectors, and the tunnelling between branches was added."], "known_error": "This method missed our pass mark against measurements at 300 K. For 11 impurities that give few free carriers, r²SCAN's added thermal resistivity is typically off by a factor of 1.6, either way, where the mark was 1.5. The worst three are off by 2.5 to 3, and the conductivity itself typically by 22%. Of 21 pairs of their samples that differ clearly, 15 are in the right order. A twelfth impurity gave no result. It's much worse for dopants that give free carriers. For five in Si, 3C-SiC and GaN, the measured added resistivity is typically four times r²SCAN's, and can be far more, probably because the carriers' own scattering is left out. So these values aren't those of a crystal with that many free carriers. The change in the force constants is cut off beyond the nearest atoms, in every method alike. Against r²SCAN's own forces for a frozen sound wave, on ten dopants, that put the bonds' part of the scattering off by about 10% in the middle of the acoustic band, and by a typical factor of 1.5 (2.7 at worst) at the lowest frequencies tested, either way. Against published calculations of 12 defects, r²SCAN's added resistivity is within 40% for nine. For three shallow dopants it's about two to four times smaller than theirs, which we haven't explained."}, "results": {"r²SCAN": {"mean_conductivity_at_300_K_without_free_carriers_W_per_m_K": {"pure": 63.4, "1e17 per cm³": 63.4, "1e18 per cm³": 62.9, "1e19 per cm³": 58.8, "1e20 per cm³": 40.7, "1e21 per cm³": 20.3}, "defects_per_cm3_that_lower_it_by": {"a tenth": 1.4e+19, "half": 2.4e+20}, "with_1e20_defects_per_cm3": {"fall_at_300_K_percent": 36, "added_thermal_resistivity_at_300_K_m_K_per_kW": 8.8, "conductivity_at_300_K_with_part_of_the_scattering_W_per_m_K": {"the change of mass alone": 60.0, "the change of the bonds alone": 40.6}, "other_conductivities_W_per_m_K": {"at 200 K": {"pure": 114, "with_defects": 60.8}, "at 400 K": {"pure": 41.8, "with_defects": 30.2}, "at 600 K": {"pure": 23.1, "with_defects": 19.0}, "with boundaries that limit free paths to 20 nm, at 300 K": {"pure": 5.05, "with_defects": 4.1}, "with boundaries that limit free paths to 100 nm, at 300 K": {"pure": 14.2, "with_defects": 10.0}, "with boundaries that limit free paths to 1000 nm, at 300 K": {"pure": 36.9, "with_defects": 23.6}}, "below_which_half_of_the_heat_is_carried_by_relaxation_times_at_300_K": {"frequency_THz": {"pure": 1.5}, "free_path_nm": {"pure": 620}}, "mean_scattering_rates_of_phonons_at_300_K_per_ns": {"0.5 THz": {"by_the_defects": 0.0052, "by_their_mass_alone": 0.0014, "by_their_bonds_alone": 0.0038, "in_the_pure_crystal": 1.2}, "1 THz": {"by_the_defects": 0.2, "by_their_mass_alone": 0.026, "by_their_bonds_alone": 0.17, "in_the_pure_crystal": 5.0}, "1.5 THz": {"by_the_defects": 4.1, "by_their_mass_alone": 0.22, "by_their_bonds_alone": 4.2, "in_the_pure_crystal": 5.9}, "2 THz": {"by_the_defects": 27, "by_their_mass_alone": 1.1, "by_their_bonds_alone": 27, "in_the_pure_crystal": 20}}}, "lowest_resonance": {"frequency_THz": 3.0}, "the_guest's_neighbours": [{"to": "4 In", "distance_Å": 2.24, "stretching_constant_eV_per_Å2": 7.0}], "P's_neighbours_in_the_pure_crystal": [{"to": "4 In", "distance_Å": 2.58, "stretching_constant_eV_per_Å2": 5.6}], "principal_stiffnesses_against_moving_that_atom_alone_eV_per_Å2": {"C": [12.6, 12.6, 12.6], "P in the pure crystal": [10.5, 10.5, 10.5]}}, "HSE06": {"mean_conductivity_at_300_K_without_free_carriers_W_per_m_K": {"pure": 70.2, "1e17 per cm³": 70.1, "1e18 per cm³": 69.5, "1e19 per cm³": 64.9, "1e20 per cm³": 45.3, "1e21 per cm³": 22.0}, "defects_per_cm3_that_lower_it_by": {"a tenth": 1.4e+19, "half": 2.4e+20}, "with_1e20_defects_per_cm3": {"fall_at_300_K_percent": 35, "added_thermal_resistivity_at_300_K_m_K_per_kW": 7.8, "conductivity_at_300_K_with_part_of_the_scattering_W_per_m_K": {"the change of mass alone": 66.5, "the change of the bonds alone": 45.0}, "other_conductivities_W_per_m_K": {"at 200 K": {"pure": 124, "with_defects": 67.2}, "at 400 K": {"pure": 46.4, "with_defects": 33.5}, "at 600 K": {"pure": 26.5, "with_defects": 21.6}, "with boundaries that limit free paths to 20 nm, at 300 K": {"pure": 5.17, "with_defects": 4.2}, "with boundaries that limit free paths to 100 nm, at 300 K": {"pure": 14.8, "with_defects": 10.5}, "with boundaries that limit free paths to 1000 nm, at 300 K": {"pure": 39.8, "with_defects": 25.5}}, "below_which_half_of_the_heat_is_carried_by_relaxation_times_at_300_K": {"frequency_THz": {"pure": 1.6}, "free_path_nm": {"pure": 690}}, "mean_scattering_rates_of_phonons_at_300_K_per_ns": {"0.5 THz": {"by_the_defects": 0.0046, "by_their_mass_alone": 0.0012, "by_their_bonds_alone": 0.0035, "in_the_pure_crystal": 1.1}, "1 THz": {"by_the_defects": 0.15, "by_their_mass_alone": 0.023, "by_their_bonds_alone": 0.14, "in_the_pure_crystal": 4.9}, "1.5 THz": {"by_the_defects": 2.8, "by_their_mass_alone": 0.17, "by_their_bonds_alone": 2.9, "in_the_pure_crystal": 4.6}, "2 THz": {"by_the_defects": 21, "by_their_mass_alone": 0.93, "by_their_bonds_alone": 21, "in_the_pure_crystal": 17}}}, "lowest_resonance": {"frequency_THz": 3.1}, "the_guest's_neighbours": [{"to": "4 In", "distance_Å": 2.24, "stretching_constant_eV_per_Å2": 6.8}], "P's_neighbours_in_the_pure_crystal": [{"to": "4 In", "distance_Å": 2.56, "stretching_constant_eV_per_Å2": 5.8}], "principal_stiffnesses_against_moving_that_atom_alone_eV_per_Å2": {"C": [13.2, 13.2, 13.2], "P in the pure crystal": [10.9, 10.9, 10.9]}}, "PBEsol": {"mean_conductivity_at_300_K_without_free_carriers_W_per_m_K": {"pure": 52.4, "1e17 per cm³": 52.4, "1e18 per cm³": 52.0, "1e19 per cm³": 48.8, "1e20 per cm³": 34.6, "1e21 per cm³": 18.0}, "defects_per_cm3_that_lower_it_by": {"a tenth": 1.6e+19, "half": 2.8e+20}, "with_1e20_defects_per_cm3": {"fall_at_300_K_percent": 34, "added_thermal_resistivity_at_300_K_m_K_per_kW": 9.8, "conductivity_at_300_K_with_part_of_the_scattering_W_per_m_K": {"the change of mass alone": 49.7, "the change of the bonds alone": 34.8}, "other_conductivities_W_per_m_K": {"at 200 K": {"pure": 97.6, "with_defects": 53.1}, "at 400 K": {"pure": 34.2, "with_defects": 25.4}, "at 600 K": {"pure": 18.5, "with_defects": 15.5}, "with boundaries that limit free paths to 20 nm, at 300 K": {"pure": 4.65, "with_defects": 3.79}, "with boundaries that limit free paths to 100 nm, at 300 K": {"pure": 12.4, "with_defects": 8.84}, "with boundaries that limit free paths to 1000 nm, at 300 K": {"pure": 30.6, "with_defects": 20.0}}, "below_which_half_of_the_heat_is_carried_by_relaxation_times_at_300_K": {"frequency_THz": {"pure": 1.4}, "free_path_nm": {"pure": 630}}, "mean_scattering_rates_of_phonons_at_300_K_per_ns": {"0.5 THz": {"by_the_defects": 0.0069, "by_their_mass_alone": 0.0016, "by_their_bonds_alone": 0.0052, "in_the_pure_crystal": 1.5}, "1 THz": {"by_the_defects": 0.28, "by_their_mass_alone": 0.033, "by_their_bonds_alone": 0.24, "in_the_pure_crystal": 4.5}, "1.5 THz": {"by_the_defects": 6.6, "by_their_mass_alone": 0.33, "by_their_bonds_alone": 6.7, "in_the_pure_crystal": 9.6}, "2 THz": {"by_the_defects": 42, "by_their_mass_alone": 1.3, "by_their_bonds_alone": 42, "in_the_pure_crystal": 27}}}, "lowest_resonance": {"frequency_THz": 2.8}, "the_guest's_neighbours": [{"to": "4 In", "distance_Å": 2.24, "stretching_constant_eV_per_Å2": 6.8}], "P's_neighbours_in_the_pure_crystal": [{"to": "4 In", "distance_Å": 2.57, "stretching_constant_eV_per_Å2": 5.6}], "principal_stiffnesses_against_moving_that_atom_alone_eV_per_Å2": {"C": [12.4, 12.4, 12.4], "P in the pure crystal": [10.2, 10.2, 10.2]}}}, "agreement": "At 300 K, 1e20 of these defects per cm³ lower the mean conductivity by 36% in r²SCAN, 35% in HSE06 and 34% in PBEsol. So the methods roughly agree on the added resistivity, whose largest value is 1.25 times the smallest. Beside that of the P that it replaces, the guest's mean stiffness is 20% higher in r²SCAN, 21% higher in HSE06 and 22% higher in PBEsol. In every method the change of the bonds alone scatters more than that of mass. The lowest resonance is at 3.0 THz in r²SCAN, 3.1 THz in HSE06 and 2.8 THz in PBEsol.", "structure": {"host": {"cell_in_Å": {"r²SCAN": {"a": 5.947}, "HSE06": {"a": 5.922}, "PBEsol": {"a": 5.932}}, "sites_in_r²SCAN": [["In", "4a", 0.0, 0.0, 0.0], ["P", "4c", 0.25, 0.25, 0.25]], "starting_structure": "a measured one from the Crystallography Open Database"}, "the_guest's_place_in_r²SCAN_as_fractions_of_the_cell": [0.25, 0.25, 0.25], "nearby_atoms_in_r²SCAN_in_Å_from_the_guest_with_x_along_a_and_y_in_the_plane_of_a_and_b": [["C", 0.0, 0.0, 0.0], ["In", -1.29, -1.29, -1.3], ["In", 1.29, 1.29, -1.29], ["In", 1.3, -1.29, 1.29], ["In", -1.29, 1.3, 1.29], ["P", 2.92, 2.92, -0.02], ["P", -2.92, -2.92, -0.02], ["P", -2.92, -0.02, -2.92], ["P", 0.02, 2.92, -2.92], ["P", 2.92, -0.02, 2.92], ["P", 0.02, -2.92, 2.92], ["P", 2.92, -2.92, 0.02], ["P", -0.02, -2.92, -2.92], ["P", 2.92, 0.02, -2.92], ["P", -2.92, 2.92, 0.02], ["P", -2.92, 0.02, 2.92], ["P", -0.02, 2.92, 2.92]]}, "notes": {"on all the methods": ["These values are for this defect alone, spread at random, with no clusters or precipitates. The higher concentrations may be far more than the crystal can dissolve.", "A charged defect comes with free carriers or with other defects that balance its charge, and their own scattering is left out, as is any heat that carriers conduct. For a shallow dopant, the free carriers can scatter more than the dopant does.", "The charge's pull on the ions is included only within the supercell. In 16 tests in r²SCAN, carrying it on to 11 Å by Coulomb's law typically raised the added resistivity by about 10% (from −4 to +21%), so it's probably a little low here, unless other charges screen that pull. The rates at the lowest frequencies typically rose by half, and at most nearly threefold, while some others fell. In 56 more tests it moved the lowest resonance by over 10% in about a tenth, and at most by a factor of two.", "Spin–orbit coupling is left out.", "In r²SCAN, the added resistivity at 1e20 per cm³ changes by 1.3% without the finest mesh of wavevectors, by relaxation times, and by 2.8% if the second neighbours' own force constants come from the strain alone.", "The pure crystal's own force constants and scattering rates were calculated once beforehand, in 161 core-hours, which the runs below leave out.", "VASP prints its BRMIX warning once in a charged cell's first, rough run, since that starts from neutral atoms' density. That one is harmless."]}, "run_times": ["r²SCAN relaxation in VASP, 2 runs (64 to 216 atoms): 293 to 1,294 s each on 32 vCPUs (AMD EPYC).", "r²SCAN relaxation in VASP (64 atoms): 64 s on 16 vCPUs (AMD EPYC).", "r²SCAN force constants in VASP (64 atoms): 531 s on 16 vCPUs (AMD EPYC).", "the change in the force constants, and the supercell's stability, 4 runs: 2 s each on 4 vCPUs (AMD EPYC, Intel Xeon).", "r²SCAN force constants in VASP, 2 runs (216 atoms): 1,767 to 2,034 s each on 32 vCPUs (AMD EPYC).", "the T-matrix, and the Boltzmann equation in phono3py, 3 runs: 279 to 301 s each on 16 vCPUs (Intel Xeon).", "the scattering's phase shifts, for any resonances, 3 runs: 75 to 86 s each on 16 vCPUs (AMD EPYC, Intel Xeon).", "HSE06 relaxation in VASP (64 atoms): 333 s on 16 vCPUs (AMD EPYC).", "HSE06 force constants in VASP (64 atoms): 1,937 s on 16 vCPUs (AMD EPYC).", "PBEsol relaxation in VASP (64 atoms): 68 s on 16 vCPUs (AMD EPYC).", "PBEsol force constants in VASP (64 atoms): 225 s on 16 vCPUs (AMD EPYC)."]}